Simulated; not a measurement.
{"formula": "VOF", "space_group": "P2_1", "property": "refractive index and optical absorption", "method": {"name": "r²SCAN+U by independent particles, moved to HSE06's gap, without excitons, local fields, phonons or spin–orbit coupling", "program": "dft", "known_error": "We have no test on magnets, and in our tests on 54 other crystals with direct gaps over 1.2 eV, it missed the refractive index measured below the gap by 3% on average."}, "notes": ["HSE06 can hold up moments and open a false gap in a compound that is really a metal, as many with one d electron or a mixed valence are.", "The onsets share the error of HSE06's gap. In our tests on seven magnetic oxides of Ti or V, HSE06's gap was 0.9 to 2.2 eV wider than the measured one.", "Coordinates of k are in the reciprocal axes of the conventional cell.", "The remaining notes are on the crystal's structure and ground state.", "In our tests on oxides, the gap in r²SCAN with a U missed measured ones by 0.5 eV on average, and was about as often too wide as too narrow.", "r²SCAN+U can choose the wrong magnetic order, or give one to a crystal that really has none."], "caution": "Some of these results are doubtful; see the notes after them.", "values": {"refractive_index_at_long_wavelengths": 2.08, "electronic_permittivity": 4.31, "refractive_index_at_589_nm": 2.29, "refractive_index_at_589_nm_by_polarisation": {"at 38° from a": 2.23, "along b": 2.3, "at 38° from c": 2.34}, "birefringence_at_long_wavelengths": 0.061, "birefringence_at_589_nm": 0.106, "abbe_number": null, "onset_of_direct_absorption_at_1_per_μm_eV": 2.33, "onset_above_band_gap_eV": 0.08, "onset_of_direct_absorption_at_10_per_μm_eV": 2.5, "direct_absorption_at_589_nm_per_μm": 0, "efficiency_of_an_ideal_solar_cell_0.5_μm_thick_by_direct_absorption_percent": 15.1}, "structure": {"cell": {"a": 4.623, "b": 4.637, "c": 9.231, "beta": 90.21}, "sites": [["V", "2a", 0.211, 0, 0.0835], ["V", "2a", 0.2208, 0.9912, 0.7487], ["V", "2a", 0.2803, 0.0522, 0.4168], ["O", "2a", 0.0555, 0.1975, 0.9158], ["O", "2a", 0.0651, 0.2054, 0.2517], ["O", "2a", 0.435, 0.8427, 0.583], ["F", "2a", 0.0409, 0.2314, 0.5831], ["F", "2a", 0.4417, 0.7894, 0.9167], ["F", "2a", 0.4627, 0.8174, 0.2492]], "relaxed_in": "r²SCAN+U (U = 1 eV on V)", "starting_structure": "a calculated one from the Alexandria database"}, "ground_state": {"method": "r²SCAN+U", "program": "dft", "energy_above_hull_meV_per_atom": 6, "magnetic_order": "ferromagnetic"}, "notes_on_the_results": {"notes": ["Every transition is moved up by 1.52 eV, which makes the least direct gap 2.33 eV, as in HSE06. The band gap in HSE06 is 2.26 eV, and without phonons nothing is absorbed between the two.", "The transition across r²SCAN+U's least direct gap, at a point near k = (0.06, 0.02, −0.28), is weak: its Kane energy 2|p|²/m is 0.05 eV, as a mean over polarisations. No transition at that point up to 3.0 eV higher has a mean Kane energy of 1 eV.", "The polarisations' onsets lie close together: their spread, from where one reaches 1 per μm to where all do, is 0.03 eV.", "Up to 9 eV, the mean ε₂, smoothed by 0.1 eV, has peaks of 2.7 at 3.0 eV, 3.0 at 5.7 eV and 2.9 at 6.5 eV.", "The mean index rises by 0.1752 from 656 to 486 nm, for an Abbe number of 7.4, which doesn't count, since the crystal absorbs at or near those wavelengths.", "Sunlight (AM1.5G) offers 9.7 mA/cm² above the band gap of 2.26 eV, of which a film 500 nm thick on a mirror, with no reflection at its front, absorbs 8.4 by direct transitions. With only the radiative loss of a perfect absorber with that gap, a film's efficiency would be 15.1%. That is as uncertain as the absorption near the edge.", "The shift exceeds the gap that it corrects, so the strength of the absorption near the edge is uncertain. Where that absorption is strong, the index is uncertain too, even at long wavelengths. In a magnet one shift for all transitions is crude, and those within an ion's own shell, which colour many such crystals, are missing.", "The remaining notes are on the crystal's structure and ground state.", "The crystal lies 6 meV per atom above another structure of this formula, one from our own calculations in space group Pmn2_1."]}, "run_times": {"this_property": ["HSE06 single point with band energies (18 atoms, 50 k-points, bands at 9 k-points, spin-polarised): 73 s on 16 vCPUs (AMD EPYC).", "r²SCAN+U single point with independent-particle optics (18 atoms, 196 k-points, 98-point k-mesh for the optics, 161 bands, k·p interpolation between the k-points, spin-polarised): 70 s on 16 vCPUs (AMD EPYC).", "r²SCAN+U single point with independent-particle optics (18 atoms, 196 k-points, 1 k-point for the optics, 53 empty bands, spin-polarised): 76 s on 16 vCPUs (AMD EPYC).", "Together these used 58 vCPU-minutes."]}}